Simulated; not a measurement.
{"fragment": "SiH(CH3)3", "formula": "SiC3H10", "covered_by": "Cl*, 6 in the cell, or 5.9 a nm²", "face": "Ru(0001)", "about": "Part of a network of reactions for the thermal atomic layer deposition of Ru on itself. The slab was cut from the crystal at rev-vdW-DF2's lattice (a = 2.711, c = 4.276 Å), and is 6.4 Å thick, with its lowest 50% of atoms held. In rev-vdW-DF2's tests of this slab with Cl, CO and an adatom, a finer k-mesh than the energies' moved an energy of adsorption by up to 0.01 eV (0.5%), a wider cell (where the site was the same) by 0.01 eV (0.6%), and more held layers by 0.07 eV (3.3%), where the percentages are of those energies' mean size.", "method": "Plane-wave PAW DFT in our DFT code. rev-vdW-DF2 made the structures and vibrations, from starts that learned potentials proposed, and r²SCAN+rVV10, optB88-vdW and RPBE are single points on those structures. optB88-vdW is close kin to rev-vdW-DF2, so their agreement shows little. RPBE has no dispersion, so it binds large fragments too weakly, to the slab and to each other. A star marks what is adsorbed. Energies are electronic, with no zero-point energy unless they say so. PET-MAD ran with D3 dispersion. The slab is Ru64, with its lowest 32 atoms held, in a cell of 1.02 nm² by 27.5 Å, with a dipole correction. Its k-mesh is 2×2 shifted for structures and 3×3 shifted for energies, which are extrapolated from a Gaussian smearing of 0.2 eV. Each energy had a search for lower electronic states. rev-vdW-DF2's also tested for a magnet, and the other methods have spin only where it found one. In a bond or a structure the slab's atoms are marked (s) and the layer's (l), and z is from the slab's highest atom under the layer alone. Atoms count as bonded within 1.22 times the sum of their covalent radii plus 0.1 Å, and hollows of different stacking aren't told apart. Wavenumbers are with the slab held still, so by the reduced mass the stretch of a bond to one of its atoms is too low, by up to about half where that atom is much the lighter. The layer is held still too, so the stretch of a heavy atom's bond to one of its light atoms can be several times too low. The layer's copies are spectators, and whatever the equation names is added to them. Every structure has that same count, which stay whole on the slab but are arranged anew, and its energy is taken against the layer alone, as its own search arranged it, which needn't be the lowest way. What is added can squeeze the spectators into the rest of a small cell, which can cost more than on a wide face at this coverage. Only a metal atom that is added, bare or in a complex, may bond to spectators, and not if one of its ligands is their like. Any other bond to one counts as another species, and so as another step. Whether such a layer would form, or last at a process's temperature, isn't tested here.", "the_layer_alone_in_rev-vdW-DF2": {"copies_by_their_bonds": {"Cl to 3 Ru": 4, "Cl to 2 Ru": 2}}, "known_errors": ["Against 9 binding energies of H, O and small molecules on Ru, Rh and Ir, derived from measurements, the mean absolute error was 0.33 eV (29% of the mean size) in rev-vdW-DF2, 0.49 (43%) in r²SCAN+rVV10, 0.33 (29%) in optB88-vdW and 0.29 (25%) in RPBE. In rev-vdW-DF2, all of them were too strong. RPBE's error is mostly that of NH₃ and two alkanes, which it binds too weakly or not at all. In rev-vdW-DF2, 7 differences between them of over 0.2 eV (0.61 on average) were 25% off, and 100% had the right sign. So rev-vdW-DF2 missed our pass mark (0.2 eV and 25%, with differences under 50% off and 85% right in sign). Trends between faces are barely tested. No measured case had a halogen, a precursor or a large ligand, or was on Mo or a compound.", "That check is of clean faces. Among spectators only two values were checked, water's binding among O on Ru and CO's barrier to burning among O on Rh (with 0.44 of a layer, against the measured 0.5), and the mean absolute error was 0.18 eV (20% of the mean size) in rev-vdW-DF2, 0.33 (37%) in r²SCAN+rVV10, 0.18 (21%) in optB88-vdW and 0.27 (30%) in RPBE. These are too few for a pass.", "A lower arrangement may exist. A fragment that is no step's reactant has seldom had such a start.", "Of 161 random states and tops on covered faces, a search twice as long from another seed found one lower by over 0.1 eV for 29 (18%), by 1.12 eV at most, and only a higher one for 25. It found one for 1 of the 2 that had none.", "In 14 random cases with no spin in the narrower cells, VASP's r²SCAN+rVV10 gave the saddles' heights over their two ends within 0.008 eV of this program's on average (1.0% of their mean size), and 0.04 eV at worst."], "search": "The learned potential PET-MAD relaxed 56 starts, and then 32 changes to the lowest. The starts brought the free molecule down onto the layer or into a hole in it, or took its poses from the clean face, so a lower form may lie behind a barrier. Another learned potential relaxed the lowest again. DFT relaxed 5 of the proposed structures.", "reaction": "SiH(CH3)3(g) → SiH(CH3)3*", "its_energy_eV": {"covered": {"rev-vdW-DF2": -0.72, "r²SCAN+rVV10": -0.86, "optB88-vdW": -0.87, "RPBE": 0.4, "range": "1.27 eV, 178% of their mean size (0.15 eV without RPBE)", "signs": "differ, but only by RPBE's"}}, "in_rev-vdW-DF2": {"bonded": "H to 1 Ru", "bonds_to_the_slab_Å": {"H6–Ru(s)": [1.88]}, "own_bonds_Å": {"C1–Si5": 1.86, "Si5–H6": 1.59, "Si5–C7": 1.86, "Si5–C11": 1.86}, "bader_charge_e": 0.15, "bader_charges_e": {"C1": -0.73, "Si5": 2.72, "C7": -0.73, "C11": -0.73}, "work_function_eV": {"the_layer_alone": 5.26, "with_it": 4.54}, "wavenumbers_cm-1": "65 68 70 119 127 129 206 207 218 251 252 267 522 527 623 683 695 695 766 767 827 852 852 1231 1232 1242 1389 1401 1401 1406 1406 1421 1779 2939 2940 2942 3016 3016 3017 3050 3051 3052", "to_the_nearest_spectators_Å": ["H14–Cl(l) 2.92", "H3–Cl(l) 2.92", "H10–Cl(l) 2.93"], "structure_Å": "C1 0.00 0.00 4.13; H2 0.04 -0.11 5.22; H3 0.99 -0.24 3.73; H4 -0.24 1.05 3.89; Si5 -1.32 -1.17 3.52; H6 -1.32 -1.17 1.93; C7 -2.99 -0.61 4.13; H8 -2.92 -0.53 5.22; H9 -3.78 -1.35 3.90; H10 -3.28 0.37 3.73; C11 -0.96 -2.90 4.13; H12 -1.08 -2.88 5.22; H13 0.06 -3.21 3.90; H14 -1.67 -3.64 3.73; Ru(s) -1.31 -1.17 0.05; Cl(l) -4.04 -3.79 2.04; Cl(l) 2.30 -2.24 2.04; Cl(l) -2.22 2.50 2.03"}, "notes": ["So that value says nothing of the layer's effect, and isn't given."], "run_times": ["a search for a fragment's layers with the learned potential PET-MAD (77 atoms): 969 s on 16 vCPUs (AMD EPYC).", "anneals by molecular dynamics, and relaxations with a learned potential, and not DFT (70 atoms): 92 s on one shared H100.", "relaxations with a learned potential, and not DFT, 2 runs (70 to 84 atoms): 1 s each on one shared H100.", "rev-vdW-DF2 relaxation of a slab in our DFT code, 9 runs (70 to 84 atoms): 33 to 653 s each on 16 vCPUs (AMD EPYC, Intel Xeon).", "rev-vdW-DF2 single point on a slab in our DFT code, with a search for lower electronic states, 4 runs (70 to 84 atoms): 26 to 643 s each on 16 vCPUs (AMD EPYC, Intel Xeon).", "a search for a fragment's poses with the learned potential PET-MAD (78 atoms): 871 s on 16 vCPUs (Intel Xeon).", "a search for a fragment's poses among spectators with the learned potential PET-MAD (84 atoms): 478 s on 16 vCPUs (Intel Xeon).", "r²SCAN+rVV10 single point on a slab in our DFT code, with a search for lower electronic states, 2 runs (70 to 84 atoms): 142 to 154 s each on 16 vCPUs (AMD EPYC).", "optB88-vdW single point on a slab in our DFT code, with a search for lower electronic states, 2 runs (70 to 84 atoms): 63 to 101 s each on 16 vCPUs (AMD EPYC, Intel Xeon).", "RPBE single point on a slab in our DFT code, with a search for lower electronic states, 2 runs (70 to 84 atoms): 84 to 90 s each on 16 vCPUs (AMD EPYC, Intel Xeon).", "rev-vdW-DF2 force constants of an adsorbate by finite differences in our DFT code, 3 runs (84 atoms): 604 to 880 s each on 16 vCPUs (AMD EPYC, Intel Xeon)."]}